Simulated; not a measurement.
{"formula": "Ti3PtN", "space_group": "R-3c", "property": "optical response and colour of a metal", "method": {"name": "r²SCAN", "program": "dft", "known_error": "In our tests on 21 metals, its reflectance near 633 nm missed the measured one by 4 percentage points in the median, but by 19 to 28 in copper, TiN and AuAl₂, and in an earlier test by 38 in VN."}, "notes": ["The spectrum is that of independent particles, without local fields or spin–orbit coupling. The free electrons' damping isn't calculated, but taken as 0.1 eV. The transitions between bands are smeared by 0.1 eV, and their lifetimes, which would smooth peaks and dips, are left out.", "A reflectance is a flat surface's at normal incidence, and the colour is that of its mirror reflection in daylight. They and ε are means over polarisations. The film is free-standing and has that mean ε, and the sunlight is AM1.5G. The sphere is far smaller than the wavelength, and a value for a range is a mean over photon energy. The dip is the lowest clear local minimum from 390 to 750 nm, and its place is only rough.", "The lowest plasmon is taken as the first energy at which ε₁ rises through zero with an ε₂ under 2, or under 5 if that zero is sharp. The strongest peak of energy loss can lie far higher. Over 8 eV ε₁ often grazes zero, so the plasmon can be many eV wide, and another zero could have counted. Its energy hasn't been tested against measurement."], "structure": {"cell": {"a": 5.798, "c": 14.036}, "sites": [["Ti", "18e", 0.4516, 0, 0.25], ["Pt", "6a", 0, 0, 0.25], ["N", "6b", 0, 0, 0]], "relaxed_in": "r²SCAN", "starting_structure": "a calculated one from the Alexandria database"}, "values": {"unscreened_plasma_energy_of_free_electrons_eV": 2.2, "least_unscreened_plasma_energy_over_polarisations_eV": 2.04, "polarisation_of_plasmon_and_onset": "across c", "lowest_plasmon_eV": 13.72, "interband_onset_eV": null, "reflectance_percent": {"450 nm": 45, "550 nm": 48, "633 nm": 49, "650 nm": 50}, "permittivity_at_633_nm": {"ε1": 3.8, "ε2": 18}, "dip_in_reflectance": {"wavelength_nm": 430, "reflectance_percent": 44}, "interband_ε2": {"0.5 eV": 46, "0.75 eV": 45, "1 eV": 39, "1.25 eV": 34, "1.5 eV": 25, "2 eV": 18, "3 eV": 16, "5 eV": 10}, "colour_CIELAB": {"L*": 75, "a*": -1, "b*": 3, "C*": 3}, "sunlight_absorbed_by_an_opaque_piece_percent": 46, "daylight_through_a_10_nm_film_percent": 25, "width_of_hyperbolic_range_eV": 0.0, "absorption_of_a_small_sphere_in_water_um2_per_um3": {"400 to 700 nm": 13, "700 to 1350 nm": 5.0}, "mean_interband_ε2_from_800_to_2500_nm": 38}, "ground_state": {"method": "r²SCAN", "program": "dft", "energy_above_hull_meV_per_atom": 0, "magnetic_order": "none"}, "notes_on_the_results": {"notes": ["The free electrons' plasma energy is 2.20 eV (2.3 across c and 2.0 along c). The plasmon is given for light polarised across c, where the crystal conducts best. That polarisation's ε₁ first rises through zero at 0.42 eV, but with an ε₂ of 49 that is too damped to count as a plasmon. The lowest zero that is sharp, or has little loss, is the plasmon at 13.72 eV.", "Up to 8 eV, the mean ε₂ of the transitions between bands has a local peak of 14 at 5.8 eV. For light polarised across c, the ε₂ of the transitions between bands is already over 1 at 0.3 eV, the lowest energy that is looked at, so no onset is given. A clear window, in which it stays under 1 just above the plasmon, is looked for only where the plasmon lies under 5 eV.", "At 633 nm, depending on the polarisation, it reflects 48% across c and 51% along c, a contrast of 3 points.", "The absorption of a small sphere of it in water has no strong, clear peak between 0.5 and 5 eV, but rises to 44 μm² per μm³ by 5 eV. The sphere's plasmon needs ε₁ near −3.5 and a small ε₂.", "From 1.26 eV to 1.69 eV, ε₁ is negative for one polarisation and positive for another, and that is the widest of several such stretches. But to count as hyperbolic it has to be larger in size than ε₂ in both, and no such range is 0.05 eV wide. Within that stretch it comes nearest at 1.44 eV, where ε is −2.8 + 27i across c and 5.1 + 26i along c."]}, "run_times": {"this_property": ["r²SCAN single point with independent-particle optics (10 atoms, 432 k-points, 143 bands, k·p interpolation between the k-points): 81 s on 4 vCPUs (AMD EPYC)."]}}